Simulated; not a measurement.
{"formula": "Hf3Mn2Ga4", "space_group": "C2/m", "property": "relaxed structure and formation energy", "method": {"name": "r²SCAN", "program": "dft", "known_error": "On magnetic metals in our tests, it missed measured formation enthalpies by 0.08 eV per atom and volumes by 2% on average. Its competing phases and elements may have used any of our builds. Put on one zero, their energies agreed within 0.13 meV per atom in nine of ten, but about one magnetic run in fifty ended in another state."}, "notes": ["A learned potential took the relaxation's first steps, and DFT finished it. No distortion of lower symmetry was looked for, except any that an order of spins or orbitals brings, so the crystal may be unstable against one.", "The values with spin–orbit coupling rest on a further run, with no atom moved and the spins started along c. All the others leave it out.", "The hull is built from a list of measured and predicted phases of these elements, in the same method. Most of those were relaxed by a learned potential and then loosely by DFT, which in a few left the potential's cell as it was.", "In our tests the cohesive energies of 22 transition metals missed by 0.4 eV per atom on average, and a compound carries its elements' errors in proportion.", "The states at the Fermi level are averaged over about 0.1 eV.", "A label such as Hf1 counts that element's sites, in the structure's order.", "The formation energy is relative to hcp Hf, antiferromagnetic δ-Mn (lower in r²SCAN than its usual form) and α-Ga.", "Our list of phases has no other structure of this formula, so none was compared.", "r²SCAN can give a metal moments that are too large, or that the real one lacks, and can choose the wrong order."], "caution": "Some of these results are doubtful; see the notes after them.", "values": {"formation_energy_eV_per_atom": -0.422, "energy_above_hull_meV_per_atom": 48, "cohesive_energy_eV_per_atom": 4.52, "band_gap_eV": 0.0, "states_at_fermi_level_per_eV_per_atom": 0.45, "unenhanced_sommerfeld_coefficient_mJ_per_K2_per_mol_of_atoms": 1.05, "density_g_per_cm3": 10.06, "volume_Å3_per_atom": 16.94, "magnetic_order": "antiferromagnetic", "kind_of_order_is_decided_in_this_method": true, "net_moment_μB_per_formula_unit": 0.0, "formation_energy_with_spin_orbit_eV_per_atom": -0.422, "band_gap_with_spin_orbit_eV": 0.0, "states_at_fermi_level_with_spin_orbit_per_eV_per_atom": 0.45, "dimensions_of_bonding": 3, "is_polar": false, "nearest_neighbours_Å": {"Mn–Ga": 2.49, "Hf–Ga": 2.82}, "neighbours": {"Hf1": "8 Ga (4 at 2.87, 2 at 2.98 and 2 at 3.11 Å), 4 Mn at 2.97 Å and 2 Hf at 3.10 Å", "Hf2": "8 Ga at 2.82 to 3.02 Å, 4 Mn (1 at 2.95, 2 at 2.97 and 1 at 2.98 Å) and 2 Hf at 3.05 and 3.10 Å", "Mn": "5 Ga (3 at 2.49 to 2.50 and 2 at 2.86 to 2.99 Å) and 6 Hf (1 at 2.95, 4 at 2.97 and 1 at 2.98 Å)", "Ga1": "3 Mn (2 at 2.50 and 1 at 2.86 Å), 1 Ga at 2.63 Å and 6 Hf at 2.91 to 3.02 Å", "Ga2": "2 Mn at 2.49 and 2.99 Å, 2 Ga at 2.58 Å and 6 Hf at 2.82 to 3.11 Å"}, "shortest_distances_of_other_pairs_Å": {"Mn–Mn": 3.86}, "lowest_mixture_of_other_formulas": [{"formula": "HfGa", "space_group": "I4_1/amd", "share_of_atoms": 0.571, "formation_energy_eV_per_atom": -0.604, "structure_is_by_analogy": true}, {"formula": "Mn3Ga", "space_group": "I4/mmm", "share_of_atoms": 0.254, "formation_energy_eV_per_atom": -0.172, "structure_is_from": "the Materials Project"}, {"formula": "Hf3Mn2Ga6", "space_group": "Pmmn", "share_of_atoms": 0.175, "formation_energy_eV_per_atom": -0.46, "structure_is_from": "the Materials Project"}], "energy_above_that_mixture_meV_per_atom": 48}, "structure": {"cell": {"a": 9.872, "b": 4.35, "c": 8.131, "beta": 119.14}, "sites": [["Hf", "2a", 0, 0, 0], ["Hf", "4i", 0.3388, 0, 0.3271], ["Mn", "4i", 0.3812, 0, 0.7158], ["Ga", "4i", 0.0735, 0, 0.4016], ["Ga", "4i", 0.2965, 0, 0.958]], "relaxed_in": "r²SCAN", "before_relaxation": {"source": "a calculated one from the Alexandria database", "space_group": "C2/m", "cell": {"a": 9.847, "b": 4.355, "c": 8.115, "beta": 119.62}, "sites": [["Hf", "2a", 0, 0, 0], ["Hf", "4i", 0.34, 0, 0.3268], ["Mn", "4i", 0.3821, 0, 0.7154], ["Ga", "4i", 0.0804, 0, 0.4062], ["Ga", "4i", 0.303, 0, 0.961]]}}, "notes_on_the_results": {"notes": ["The HfGa in the mixture lies 29 meV per atom below a measured form, which is in space group Pbcm (COD 1522450).", "In its magnetic order, a distortion shifts atoms by up to 0.01 Å, which is averaged out in the structure that is given."]}, "run_times": {"relaxation_and_ground_state": ["The learned potential PET-OMat, first guess at the structure, which DFT may not use (9 atoms): 9 s on 4 vCPUs (AMD EPYC).", "r²SCAN single point (9 atoms, 72 k-points, spin-polarised): 24 s on 4 vCPUs (Intel Xeon).", "r²SCAN single point, 18 runs (spin-polarised): from 8 s (9 atoms, 324 k-points, light settings) to 58 s (18 atoms, 192 k-points, light settings) on 16 vCPUs, summing to 6.4 min.", "r²SCAN relaxation, 3 runs (spin-polarised): from 18 s (9 atoms, 288 k-points, 6 steps) to 50 s (18 atoms, 140 k-points, 6 steps) on 16 vCPUs (AMD EPYC), summing to 1.7 min.", "r²SCAN single point with band energies (18 atoms, 300 k-points, bands at 370 k-points, spin-polarised): 85 s on 16 vCPUs (AMD EPYC).", "r²SCAN single point with density of states (18 atoms, 72 k-points, 576-point k-mesh for the density of states, spin-polarised): 35 s on 16 vCPUs (AMD EPYC).", "r²SCAN+SOC single point with density of states (18 atoms, 72 k-points, 576-point k-mesh for the density of states): 3.6 min on 16 vCPUs (AMD EPYC).", "Together these used 3.7 vCPU-hours."]}}